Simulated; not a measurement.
{"formula": "HfTaB4", "space_group": "P6/mmm", "property": "orbital make-up of the electronic states", "method": {"name": "r²SCAN, with Löwdin's projections of the states", "program": "our DFT code", "known_error": "In our tests on 61 crystals, our DFT code and VASP agreed within 0.05 eV on a centre and 1 point on a share nine times in ten, but another choice of orbitals often changes a share by 10 to 60% of itself, and typically moves a centre by 0.1 eV, or by 0.3 for an early metal's d and 0.7 for a metal's p."}, "notes": ["Our DFT code projects the states on free atoms' orbitals, made orthogonal by Löwdin's method, and our own script averages over energy, so counts and shares are approximate.", "A shell's centre is the mean energy of the middle 80% of its filled states, over all its element's atoms, and its marks are the means around their 10% and 90% points. Its count includes its share of the bonds, so a formally empty shell has one too.", "Energies are from the Fermi level, and states are counted down to −17 eV. A shell may have gaps between its marks, so its centre is a mean and needn't be a level. Weight in a distant band can pull a mark far out, and the centre too.", "Densities of states are of both spins, and are converged to about 5%, except beside narrow peaks and in dips. Those at the Fermi level are averaged over about 0.1 eV, so beside a steep edge they take in its tail.", "The rest of the states lies in shells that aren't named, such as most elements' outer s, or in no orbital, as between the atoms. Most metals' empty p shells aren't projected on, so their neighbours' counts and shares take in part of that weight.", "These states are calculated without spin–orbit coupling, which would split Hf 5d and Ta 5d."], "values": {"filled_shells": {"Hf 5d": {"electrons_per_atom": 3.1, "centre_eV": -4.81, "lower_mark_eV": -10.8, "upper_mark_eV": -1.4}, "Ta 5d": {"electrons_per_atom": 3.9, "centre_eV": -4.97, "lower_mark_eV": -10.4, "upper_mark_eV": -1.1}, "B 2p": {"electrons_per_atom": 2.5, "centre_eV": -6.3, "lower_mark_eV": -11.0, "upper_mark_eV": -3.4}}, "states_at_the_fermi_level_per_eV_per_atom": 0.2, "mean_states_per_eV_per_atom_in_ranges_from_the_fermi_level": {"−1.5 to 0 eV": 0.13, "−0.3 to 0 eV": 0.19, "0 to 0.3 eV": 0.24, "0 to 1.5 eV": 0.31}, "shares_at_the_fermi_level_percent": {"Ta 5d": 43, "B 2p": 27, "Hf 5d": 26, "the rest": 4}, "states_at_the_fermi_level_per_eV_per_atom_of_its_element": {"Hf 5d": 0.32, "Ta 5d": 0.53, "B 2p": 0.084}}, "structure": {"cell": {"a": 3.113, "c": 6.767}, "sites": [["Hf", "1a", 0, 0, 0], ["Ta", "1b", 0, 0, 0.5], ["B", "4h", "1/3", "2/3", 0.2558]], "relaxed_in": "r²SCAN", "starting_structure": "a calculated one from the Materials Project"}, "ground_state": {"method": "r²SCAN", "program": "our DFT code", "energy_above_hull_meV_per_atom": 21, "magnetic_order": "none"}, "notes_on_the_results": {"notes": ["Within 1.5 eV of the Fermi level the density of states, per eV and atom and averaged over about 0.1 eV, is highest (0.36) at the upper end of that range. Within 1.5 eV of the Fermi level it is lowest (0.041) at −1.45 eV."]}, "run_times": {"this_property": ["Our DFT code, r²SCAN single point with density of states (6 atoms, 1,014 k-points, 5,760-point k-mesh for the density of states): 21 s on 4 vCPUs (AMD EPYC)."]}}